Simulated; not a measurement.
{"formula": "ScAu2In", "space_group": "P4/mmm", "property": "optical response and colour of a metal", "method": {"name": "r²SCAN", "program": "dft", "known_error": "In our tests on 21 metals, its reflectance near 633 nm missed the measured one by 4 percentage points in the median, but by 19 to 28 in copper, TiN and AuAl₂, and in an earlier test by 38 in VN."}, "notes": ["The spectrum is that of independent particles, without local fields or spin–orbit coupling. The free electrons' damping isn't calculated, but taken as 0.1 eV. The transitions between bands are smeared by 0.1 eV, and their lifetimes, which would smooth peaks and dips, are left out.", "A reflectance is a flat surface's at normal incidence, and the colour is that of its mirror reflection in daylight. They and ε are means over polarisations. The film is free-standing and has that mean ε, and the sunlight is AM1.5G. The sphere is far smaller than the wavelength, and a value for a range is a mean over photon energy.", "r²SCAN puts the filled d bands of Au too high, so any transitions from them begin too low, in a true metal by some tenths of an eV.", "The lowest plasmon is taken as the first energy at which ε₁ rises through zero with an ε₂ under 2, or under 5 if that zero is sharp. The strongest peak of energy loss can lie far higher. Over 8 eV ε₁ often grazes zero, so the plasmon can be many eV wide, and another zero could have counted. Its energy hasn't been tested against measurement."], "caution": "The crystal's structure or ground state is in some doubt; see the notes after the results.", "structure": {"cell": {"a": 3.481, "c": 6.517}, "sites": [["Sc", "1a", 0, 0, 0], ["Au", "2h", 0.5, 0.5, 0.2279], ["In", "1b", 0, 0, 0.5]], "relaxed_in": "r²SCAN", "starting_structure": "a calculated one from the Open Quantum Materials Database"}, "values": {"unscreened_plasma_energy_of_free_electrons_eV": 5.59, "least_unscreened_plasma_energy_over_polarisations_eV": 5.14, "polarisation_of_plasmon_and_onset": "across c", "lowest_plasmon_eV": 11.79, "interband_onset_eV": null, "reflectance_percent": {"450 nm": 51, "550 nm": 54, "633 nm": 61, "650 nm": 63}, "permittivity_at_633_nm": {"ε1": -7.1, "ε2": 14}, "interband_ε2": {"0.5 eV": 39, "0.75 eV": 48, "1 eV": 59, "1.25 eV": 39, "1.5 eV": 24, "2 eV": 14, "3 eV": 13, "5 eV": 7.4}, "plasmonic_quality_−ε1/ε2_at_633_nm": 0.49, "colour_CIELAB": {"L*": 79, "a*": 2, "b*": 4, "C*": 5}, "sunlight_absorbed_by_an_opaque_piece_percent": 34, "daylight_through_a_10_nm_film_percent": 29, "width_of_hyperbolic_range_eV": 0.0, "absorption_of_a_small_sphere_in_water_um2_per_um3": {"400 to 700 nm": 19, "700 to 1350 nm": 3.6}, "mean_interband_ε2_from_800_to_2500_nm": 44}, "ground_state": {"method": "r²SCAN", "program": "dft", "energy_above_hull_meV_per_atom": 85, "magnetic_order": "none"}, "notes_on_the_results": {"notes": ["The free electrons' plasma energy is 5.59 eV (5.8 across c and 5.1 along c). The plasmon is given for light polarised across c, where the crystal conducts best. With the transitions between bands, the lowest plasmon lies at 11.79 eV, where that polarisation's ε₁ rises through zero and ε₂, with the free electrons' part, is 1.0.", "Up to 8 eV, the mean ε₂ of the transitions between bands has local peaks of 61 at 1.0 eV and 6.8 at 6.3 eV. For light polarised across c, the ε₂ of the transitions between bands is already over 1 at 0.3 eV, the lowest energy that is looked at, so no onset is given. A clear window, in which it stays under 1 just above the plasmon, is looked for only where the plasmon lies under 5 eV.", "At 633 nm, depending on the polarisation, it reflects 59% across c and 66% along c, a contrast of 7 points.", "The absorption of a small sphere of it in water has no strong, clear peak between 0.5 and 5 eV, but rises to 71 μm² per μm³ by 5 eV. The sphere's plasmon needs ε₁ near −3.5 and a small ε₂.", "From 2.56 eV to 3.07 eV, ε₁ is negative for one polarisation and positive for another, and that is the widest of several such stretches. But to count as hyperbolic it has to be larger in size than ε₂ in both, and no such range is 0.05 eV wide. Within that stretch it comes nearest at 2.72 eV, where ε is −4.1 + 14i across c and 0.85 + 12i along c.", "The remaining notes are on the crystal's structure and ground state.", "Another structure of this formula, a measured one (COD 1510427) in space group Fm-3m, lies 67 meV per atom below the crystal."]}, "run_times": {"this_property": ["r²SCAN single point with independent-particle optics (4 atoms, 810 k-points, 405-point k-mesh for the optics, 62 bands, k·p interpolation between the k-points): 47 s on 4 vCPUs (Intel Xeon)."]}}